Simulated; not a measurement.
{"material": "P-6m2 TaN(10-10) on Fm-3m Ir(110)", "family": "joints between two conductors", "design": {"substrate": "Ir", "film": "TaN P-6m2", "fit": 1}, "method": "One abrupt interface between two stoichiometric slabs in vacuum, at 0 K, with the film strained to the substrate. Each crystal was relaxed beforehand in r²SCAN+rVV10 in VASP. The learned potential PET-MAD ranked its faces and endings, and with D3 chose the arrangement, and but for a ferromagnet set the film's thinning and inner displacements and each slab's far face, which DFT holds as they are. r²SCAN+rVV10 in our DFT code (PAW, 480 eV, dipole correction) relaxed up to 6 Å on each side of the interface, and the same atoms of each slab alone, for up to three pairs of endings. The values are those of the pair with the highest work of separation less what its two cuts cost in the potential.", "check_against_measurements": {"summary": "The works were compared with published values for 30 pairs. The 6 pairs of solid elements, whose values rest on estimated surface energies, were 0.27 J/m² off (root mean square), but the 24 of a metal on a carbide, nitride or boride, mostly measured as liquid drops and then raised by 28% (the median by which the solid metals' calculated surface energies exceed their liquids' measured surface tensions), were 1.3 J/m² too high on average, and their differences hardly beat predicting none (1.15 against 1.26 J/m²). The work functions of 41 faces, nearly all of elements, were 0.31 eV off, and 0.11 eV too low on average. Works between other compounds, and the distance, are unchecked. About a fifth of the library was added after this comparison: most of its magnets, ordered alloys and semimetals, every crystal of over 24 atoms, and those with Pr, Nd or a noble gas.", "properties": {"work of separation": {"bar": "missed, with an error in a change of 1.18 J/m², against a bar of 0.45 and 1.44 for predicting no change", "least_change_taken_as_resolved": "1.45 J/m²"}, "contact potential": {"bar": "missed, with an error in a change of 0.41 eV, against a bar of 0.30 and 0.82 for predicting no change", "least_change_taken_as_resolved": "0.45 eV"}}}, "warnings": ["Nothing tests whether the two crystals would react, or whether this interface could be grown. Other faces, endings or oxygen contents can give very different values."], "substrate": {"formula": "Ir", "space_group": "Fm-3m", "lattice_lengths_A": [3.833, 3.833, 3.833], "face": "(110)", "cells_in_the_ending": 1, "outer_planes_before_relaxing": "Ir, Ir at 1.4 Å, Ir at 2.7 Å", "bare_work_function_eV": 5.06}, "film": {"formula": "TaN", "space_group": "P-6m2", "lattice_lengths_A": [2.931, 2.931, 2.881], "face": "(10-10)", "cells_in_the_ending": 1, "outer_planes_before_relaxing": "N, Ta at 0.8 Å, N at 2.5 Å", "bare_work_function_eV": 5.39}, "fit": "6 cells of TaN(10-10) on 5 of Ir(110), with [1-21-6] along [1-11], in 51.9 Å² and 105 atoms; the film is strained by +3.9% and −1.3% in the plane and −0.5% along its normal", "values": {"work_of_separation_J_per_m2": 3.32, "shortest_distance_across_A": 2.02, "contact_potential_eV": 0.33}, "standard_errors": {}, "definitions": {"work_of_separation_J_per_m2": "The energy to part the interface into two relaxed slabs, with the film still strained.", "shortest_distance_across_A": "The shortest distance between an atom of the substrate and one of the film.", "contact_potential_eV": "The film's work function less the substrate's, on the bare faces that join."}, "search": ["the learned potential PET-MAD, with D3's dispersion, relaxed 32 placings, and has a work of separation of 2.91 J/m² for this one", "TaN ends, before relaxing and in one cell of its face, in N, Ta at 0.8 Å, N at 2.5 Å"], "other_endings": [], "bonding": "shortest distance across 2.02 Å (N–Ir, the film's atom first); contacts within 1.17 times their covalent radii and 0.7 Å of both atoms' shortest: N–Ir 11.6 per nm² at 2.02–2.20 Å, Ta–Ir 7.7 per nm² at 2.68–2.83 Å", "structure": {"cell_A": [[-5.42, 3.833, 0.0], [-2.71, -7.665, 0.0], [0.0, 0.0, 38.4]], "symbols": "Ir Ir Ir Ir Ir Ir Ir Ir Ir Ir Ir Ir Ir Ir Ir Ir Ir Ir Ir Ir Ir Ir Ir Ir Ir Ir Ir Ir Ir Ir Ir Ir Ir Ir Ir Ir Ir Ir Ir Ir Ir Ir Ir Ir Ir Ta N Ta N Ta N Ta N Ta N Ta N Ta N Ta N Ta N Ta N Ta N Ta N Ta N Ta N Ta N Ta N Ta N Ta N Ta N Ta N Ta N Ta N Ta N Ta N Ta N Ta N Ta N Ta N Ta N Ta N", "substrate_atoms": 45, "positions_from_the_learned_potential_A": [[-5.42, -3.83, 7.54], [-4.06, -1.92, 8.74], [-5.42, -3.83, 10.14], [-4.06, -1.92, 11.52], [-5.42, -3.83, 12.84], [-4.06, -1.92, 14.2], [-5.42, -3.83, 15.58], [-4.09, -1.9, 16.95], [-5.48, -3.99, 18.22], [-5.42, -0.0, 7.54], [-4.06, 1.92, 8.74], [-5.42, -0.0, 10.14], [-4.06, 1.92, 11.52], [-5.42, 0.0, 12.84], [-4.06, 1.92, 14.19], [-5.42, 0.0, 15.62], [-4.1, 1.89, 16.92], [-5.42, 0.0, 18.4], [-2.71, -3.83, 7.54], [-1.35, -1.92, 8.74], [-2.71, -3.83, 10.14], [-1.35, -1.92, 11.52], [-2.71, -3.83, 12.84], [-1.36, -1.91, 14.2], [-2.7, -3.83, 15.6], [-1.33, -1.93, 16.95], [-2.77, -3.81, 18.23], [-2.71, -0.0, 7.54], [-4.06, -5.75, 8.74], [-2.71, -0.0, 10.14], [-4.06, -5.75, 11.52], [-2.71, 0.0, 12.84], [-4.07, -5.75, 14.2], [-2.72, -0.0, 15.6], [-4.07, -5.75, 16.9], [-2.65, -0.03, 18.23], [-8.13, -3.83, 7.54], [-6.77, -1.92, 8.74], [-8.13, -3.83, 10.14], [-6.77, -1.92, 11.52], [-0.0, 0.0, 12.84], [-6.78, -1.92, 14.19], [-0.0, -0.0, 15.58], [-6.74, -1.88, 16.92], [-8.07, -3.67, 18.22], [-4.06, -5.74, 30.86], [-7.45, -2.55, 30.05], [-2.71, -5.1, 28.37], [-6.1, -1.91, 27.52], [-4.07, -5.74, 25.85], [-7.45, -2.55, 25.01], [-2.72, -5.1, 23.32], [-6.12, -1.9, 22.49], [-6.79, -0.64, 20.75], [-7.53, -2.61, 20.07], [-5.42, -3.19, 30.86], [-3.39, -3.82, 30.05], [-4.07, -2.55, 28.37], [-2.04, -3.19, 27.52], [-5.43, -3.18, 25.85], [-3.39, -3.82, 25.01], [-4.07, -2.54, 23.31], [-2.03, -3.19, 22.49], [-2.71, -1.91, 20.72], [-3.37, -3.82, 20.17], [-5.42, 3.2, 30.86], [-6.1, -5.1, 30.05], [-6.78, -3.83, 28.37], [-4.75, -4.46, 27.52], [-5.43, 3.2, 25.85], [-6.1, -5.1, 25.01], [-6.78, -3.82, 23.32], [-4.74, -4.46, 22.49], [-5.43, -3.17, 20.77], [-6.03, -5.04, 20.07], [-2.71, -1.91, 30.86], [-6.1, 1.29, 30.05], [-1.36, -1.27, 28.37], [-4.75, 1.92, 27.52], [-2.72, -1.91, 25.85], [-6.1, 1.29, 25.01], [-1.36, -1.28, 23.31], [-4.72, 1.91, 22.5], [-5.42, 3.19, 20.77], [-6.04, 1.23, 20.1], [-4.06, 0.65, 30.86], [-2.03, 0.01, 30.05], [-2.71, 1.28, 28.37], [-3.39, -7.02, 27.52], [-4.07, 0.65, 25.85], [-2.03, 0.01, 25.01], [-2.71, 1.29, 23.32], [-3.4, -7.02, 22.5], [-4.07, -5.74, 20.75], [-2.06, 0.0, 20.17], [-6.77, -0.63, 30.86], [-4.74, -1.27, 30.05], [-5.42, 0.01, 28.37], [-3.39, -0.63, 27.52], [-6.78, -0.63, 25.85], [-4.74, -1.27, 25.01], [-5.42, 0.01, 23.32], [-3.39, -0.63, 22.49], [-4.05, 0.65, 20.75], [-4.81, -1.22, 20.1]], "relaxed_positions_A": [[-5.42, -3.83, 7.54], [-4.06, -1.92, 8.74], [-5.42, -3.83, 10.14], [-4.06, -1.92, 11.52], [-5.42, -3.83, 12.84], [-4.06, -1.92, 14.22], [-5.42, -3.83, 15.58], [-4.08, -1.9, 16.93], [-5.49, -3.97, 18.21], [-5.42, -0.0, 7.54], [-4.06, 1.92, 8.74], [-5.42, -0.0, 10.14], [-4.06, 1.92, 11.52], [-5.42, 0.0, 12.84], [-4.06, 1.92, 14.21], [-5.42, 0.0, 15.6], [-4.08, 1.88, 16.91], [-5.42, 0.0, 18.37], [-2.71, -3.83, 7.54], [-1.35, -1.92, 8.74], [-2.71, -3.83, 10.14], [-1.35, -1.92, 11.52], [-2.71, -3.83, 12.84], [-1.36, -1.92, 14.22], [-2.71, -3.83, 15.58], [-1.34, -1.93, 16.93], [-2.79, -3.8, 18.22], [-2.71, -0.0, 7.54], [-4.06, -5.75, 8.74], [-2.71, -0.0, 10.14], [-4.06, -5.75, 11.52], [-2.71, 0.0, 12.84], [-4.07, -5.75, 14.21], [-2.71, -0.0, 15.58], [-4.07, -5.75, 16.9], [-2.63, -0.04, 18.22], [-8.13, -3.83, 7.54], [-6.77, -1.92, 8.74], [-8.13, -3.83, 10.14], [-6.77, -1.92, 11.52], [0.0, 0.0, 12.84], [-6.78, -1.92, 14.21], [-0.0, -0.0, 15.58], [-6.76, -1.88, 16.91], [-8.06, -3.7, 18.21], [-4.06, -5.75, 30.85], [-7.45, -2.55, 30.04], [-2.71, -5.11, 28.36], [-6.1, -1.91, 27.51], [-4.07, -5.75, 25.84], [-7.45, -2.55, 25.0], [-2.72, -5.11, 23.31], [-6.12, -1.9, 22.47], [-6.79, -0.64, 20.76], [-7.55, -2.62, 20.07], [-5.42, -3.19, 30.85], [-3.38, -3.83, 30.04], [-4.06, -2.55, 28.36], [-2.04, -3.19, 27.51], [-5.42, -3.19, 25.84], [-3.39, -3.83, 25.0], [-4.06, -2.55, 23.3], [-2.03, -3.19, 22.47], [-2.71, -1.91, 20.72], [-3.34, -3.83, 20.17], [-5.42, 3.2, 30.85], [-6.09, -5.11, 30.04], [-6.77, -3.83, 28.36], [-4.75, -4.47, 27.51], [-5.42, 3.2, 25.84], [-6.1, -5.11, 25.0], [-6.78, -3.83, 23.31], [-4.73, -4.47, 22.47], [-5.42, -3.18, 20.77], [-6.0, -5.04, 20.07], [-2.71, -1.91, 30.85], [-6.09, 1.28, 30.04], [-1.35, -1.28, 28.36], [-4.75, 1.92, 27.51], [-2.71, -1.91, 25.84], [-6.1, 1.28, 25.0], [-1.36, -1.28, 23.3], [-4.72, 1.91, 22.47], [-5.42, 3.19, 20.77], [-6.03, 1.22, 20.1], [-4.06, 0.64, 30.85], [-2.03, 0.0, 30.04], [-2.71, 1.28, 28.36], [-3.39, -7.02, 27.51], [-4.07, 0.64, 25.84], [-2.03, 0.0, 25.0], [-2.71, 1.28, 23.31], [-3.4, -7.02, 22.47], [-4.07, -5.75, 20.75], [-2.09, 0.01, 20.17], [-6.77, -0.64, 30.85], [-4.74, -1.28, 30.04], [-5.42, 0.0, 28.36], [-3.39, -0.64, 27.51], [-6.78, -0.64, 25.84], [-4.74, -1.27, 25.0], [-5.42, 0.0, 23.32], [-3.4, -0.63, 22.47], [-4.06, 0.65, 20.76], [-4.81, -1.22, 20.1]], "largest_force_eV_per_A": 0.04}, "run_times": ["structure search with the learned potential PET-MAD and D3 (105 atoms): 132 s on 16 vCPUs (AMD EPYC).", "r²SCAN+rVV10 relaxation of a slab in our DFT code, 3 runs (45 to 105 atoms): 26 to 226 s each on 16 vCPUs (AMD EPYC).", "r²SCAN+rVV10 single point of a slab in our DFT code, 3 runs (45 to 105 atoms): 16 to 260 s each on 16 vCPUs (AMD EPYC)."]}